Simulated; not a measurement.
{"formula": "Ca2(Se2O5)(SeO3)", "space_group": "P-1", "property": "point defect", "of": {"defect": "C on O's site", "site": ["O", "2i", 0.2486, 0.0731, 0.9628]}, "method": {"name": "r²SCAN supercell at one k-point, searched from several starting structures in PBEsol, corrected for its size, and set against HSE06's band edges", "program": "VASP 6.6.1, with our DFT code for the band edges and the permittivity, and pydefect 0.10.1 for the correction", "known_error": "Twenty-four acceptors' levels were 0.26 eV from measured ones on average, and mostly too deep; formation energies were 0.5 eV off for Schottky and Frenkel pairs, nearly all in halides, and a like calculation of neutral oxygen vacancies was 0.8 eV off."}, "notes": ["The remaining notes are on the crystal's structure and ground state.", "The gap in r²SCAN is typically 20 to 30% too narrow, by our tests."], "caution": "Some of these results are doubtful; see the notes after them.", "structure": {"cell": {"a": 5.521, "b": 8.255, "c": 8.725, "alpha": 92.8, "beta": 95.91, "gamma": 97.33}, "sites": [["Ca", "2i", 0.2079, 0.3392, 0.0381], ["Ca", "2i", 0.258, 0.5442, 0.6525], ["Se", "2i", 0.225, 0.1774, 0.4207], ["Se", "2i", 0.2734, 0.9435, 0.8177], ["Se", "2i", 0.3242, 0.6899, 0.2396], ["O", "2i", 0.0054, 0.0222, 0.3112], ["O", "2i", 0.0484, 0.3147, 0.4782], ["O", "2i", 0.0484, 0.5733, 0.1788], ["O", "2i", 0.1819, 0.7547, 0.8702], ["O", "2i", 0.2486, 0.0731, 0.9628], ["O", "2i", 0.3674, 0.2668, 0.2798], ["O", "2i", 0.4114, 0.6267, 0.4159], ["O", "2i", 0.4903, 0.4178, 0.86]], "relaxed_in": "r²SCAN", "starting_structure": "a calculated one from the Materials Project"}, "values": {"stable_charges": null, "transition_levels": null, "formation_energy_with_fermi_level_at_valence_band_top_eV": null, "formation_energy_with_fermi_level_in_mid_gap_eV": null}, "ground_state": {"method": "r²SCAN", "program": "our DFT code", "energy_above_hull_meV_per_atom": 0, "magnetic_order": "none"}, "notes_on_the_results": {"notes": ["Charges from +4 to −2 were calculated, in a supercell of 78 atoms whose images lie 10.5 Å apart. There, at one mean-value k-point, away from Γ, VASP relaxed 23 defect structures with PBEsol, and then, with r²SCAN, the best at each charge that the defect held. A relaxation stops, often at its first step in the second functional, once it is predicted to gain under 4 meV more in the first or 8 meV in the second, and that gain is counted. One that runs out of steps may have up to 50 meV left. The size correction (after Kumagai and Oba) uses a static permittivity of 6.0 to 11.7 by axis. Of three sites it is on the one that is lowest at a charge of −2, by 1.03 and 1.20 eV in PBEsol. Its other charges were started only there, and on another site its levels may differ. Of the eight sites that O has, only three were calculated.", "The band edges are HSE06's, by our DFT code, 4.9 eV apart. Aligned by the mean electrostatic potential, HSE06's valence-band top lies 0.60 eV below r²SCAN's, and its conduction-band bottom 0.40 eV above r²SCAN's, whose gap is 3.93 eV with the supercell's settings. Unless it is said below, a deep level stays put while those edges move, so its depth changes by that edge's shift.", "The defect's levels aren't settled, since at a charge of +4 a run didn't finish or didn't settle.", "The study goes on without counting those runs of the defect, so none of the numbers below is settled. As the Fermi level rises through the gap, the defect's charge goes from +4 to +3, then +2, then +1, then 0, then −1, then −2. (+4/+3) lies 1.09 eV above the valence-band top and 3.83 eV below the conduction-band bottom. (+3/+2) lies 1.14 eV above the valence-band top and 3.78 eV below the conduction-band bottom. (+2/+1) lies 1.58 eV above the valence-band top and 3.34 eV below the conduction-band bottom. (+1/0) lies 2.09 eV above the valence-band top and 2.84 eV below the conduction-band bottom. (0/−1) lies 3.10 eV above the valence-band top and 1.82 eV below the conduction-band bottom. (−1/−2) lies 4.17 eV above the valence-band top and 0.76 eV below the conduction-band bottom.", "At a charge of −2, it has 2 Se at 1.71 to 1.95 Å, where O had 1 Se at 1.65 Å and 1 Ca at 2.31 Å (of which 1 Ca is now 2.60 Å away), and lies 0.9 Å off the site, and one O atom has moved 0.8 Å away from the defect's site. At a charge of −1, with one unpaired electron and 43% of the atoms' spin on one Se, it has 1 O at 1.23 Å and 1 Se at 1.84 Å, where O had 1 Se at 1.65 Å and 1 Ca at 2.31 Å (of which 1 Ca is now 2.63 Å away), and lies 1.3 Å off the site, and one O atom has moved 1.0 Å off its site. At a charge of 0, it has 1 O at 1.22 Å, where O had 1 Se at 1.65 Å and 1 Ca at 2.31 Å (of which 1 Ca is now 2.60 Å away and 1 Se is now 1.94 Å away), and lies 1.2 Å off the site, and 2 O atoms have moved 0.8 to 0.9 Å off their sites. At a charge of +1, with one unpaired electron and 64% of the atoms' spin on one Se and one O, it has 1 O at 1.16 Å, where O had 1 Se at 1.65 Å and 1 Ca at 2.31 Å (of which 1 Ca is now 2.63 Å away and 1 Se is now 2.40 Å away), and lies 1.1 Å off the site, and one O atom has moved 1.0 Å towards the defect's site. At a charge of +2, it has 1 O at 1.20 Å, where O had 1 Se at 1.65 Å and 1 Ca at 2.31 Å (of which 1 Ca is now 2.64 Å away and 1 Se is now 2.20 Å away), and lies 0.9 Å off the site, and 2 O atoms have moved 0.8 to 1.0 Å off their sites.", "Formation energy, not settled: 5.46 eV with the Fermi level in mid-gap (−0.44 eV at the valence-band top and 2.88 eV at the conduction-band bottom), under the conditions of growth that favour the defect most, with chemical potentials, counted from the elements at 0 K, of −1.86 eV for C and −1.13 eV for O, in equilibrium with elemental Se and solid CaCO₃ from the Materials Project. Where the energy is below zero, the defect would form until it had moved the Fermi level.", "At a charge of +1 the defect can capture an electron from the conduction-band bottom, which frees 2.84 eV. Its luminescence isn't settled, since its levels aren't, so these numbers are only for information. The atoms then move, by 15.4 amu^½ Å in mass-weighted distance, and give 0.87 eV to phonons, so the emission peaks at 1.97 eV. Of that relaxation, 0.32 eV is the correction for the cell's size, mostly for the ions' polarisation beyond it. The motion and its forces are only those within the cell. By the forces that set off that motion, the phonons' mean energy is 58 meV, and so the Huang–Rhys factor is 15. That makes the band 0.53 eV wide at half its height in the cold, and 0.59 eV at 300 K. The two states' parabolas cross 1.1 eV up, which is the classical barrier to capture without light. Any error in HSE06's gap passes into these energies.", "At a charge of +4 at least one starting structure didn't settle, or rearranged the whole cell, and is left out.", "No charge more positive than +4 was calculated, though it may reach one, so a level may be missing, and the formation energy too high. Only the nearest neighbours are listed, so longer bonds may be left out."]}, "run_times": {"this_property": ["Our DFT code, r²SCAN single point (26 atoms, 24 k-points): 18 s on 4 vCPUs (AMD EPYC).", "Our DFT code, HSE06 single point with band energies (26 atoms, 18 k-points, bands at 2 k-points): 3.3 min on 16 vCPUs (AMD EPYC).", "Our DFT code, r²SCAN single point with band energies (26 atoms, 64 k-points, bands at 4 k-points): 13 s on 16 vCPUs (AMD EPYC).", "Our DFT code, r²SCAN DFPT Γ-point phonons, permittivity and Born charges with their ground state (26 atoms, 24 k-points, further k-points of its own for the field's response): 90 s on 16 vCPUs (AMD EPYC).", "pydefect, finite-size charge corrections, 26 runs: 2 to 3 s each on 4 vCPUs (AMD EPYC), summing to 60 s.", "Its runs, timed or not, include those on the perfect crystal, and any on an element, but not those behind its hull of competing phases."]}}